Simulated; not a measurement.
{"formula": "BiCo2BP2O10", "space_group": "P2_1/m", "property": "effective masses", "method": {"name": "r²SCAN+U without spin–orbit coupling or phonons, as the bare bands' conductivity masses, averaged over each edge's carriers at 300 K", "program": "The DFT code and BoltzTraP2 26.3.1"}, "notes": ["A carrier's mass is the harmonic mean over directions.", "The distance to the next band is the least at one k-point, among the states within 0.1 eV of the edge.", "Spin–orbit coupling on its heavy atoms can change the masses markedly.", "The moments are held in their order, which a real crystal may have lost at 300 K. Another order, even of nearly the same energy, can halve or double a heavy mass.", "Values are capped at 50 mₑ. A heavier mass is only rough, and the interpolation's noise can make it far too light.", "These masses can depend strongly on the U, and with the same U two codes differed by a quarter in one of our tests. Real carriers in such a crystal may hop as small polarons, which are left out.", "The remaining notes are on the crystal's structure and ground state.", "In our tests on oxides, the gap in r²SCAN with a U missed measured ones by 0.5 eV on average, and was about as often too wide as too narrow.", "With spin–orbit coupling a gap in r²SCAN+U is usually too narrow, so it needn't be nearer the real one than the gap without.", "r²SCAN+U can choose the wrong magnetic order, or give one to a crystal that really has none."], "caution": "Some of these results are doubtful; see the notes after them.", "structure": {"cell": {"a": 5.064, "b": 11.292, "c": 6.441, "beta": 108.2}, "sites": [["Bi", "2e", 0.2478, 0.25, 0.0612], ["Co", "4f", 0.1453, 0.605, 0.6603], ["B", "2e", 0.4327, 0.25, 0.5145], ["P", "4f", 0.299, 0.5638, 0.214], ["O", "2e", 0.1438, 0.25, 0.3596], ["O", "2e", 0.6216, 0.25, 0.3859], ["O", "4f", 0.0959, 0.5465, 0.346], ["O", "4f", 0.145, 0.6245, 0.9954], ["O", "4f", 0.4323, 0.0524, 0.1788], ["O", "4f", 0.4569, 0.1441, 0.6554]], "relaxed_in": "r²SCAN+U (U = 2.3 eV on Co)", "starting_structure": "a measured one from the Crystallography Open Database"}, "values": {"electron_mass_mₑ": "over 50", "electron_masses_by_direction_mₑ": {"along b": "over 50", "at 7° from the normal to the bc plane": "over 50", "at 7° from c": "over 50"}, "electron_density_of_states_mass_mₑ": 39, "effective_density_of_conduction_states_at_300_K_per_cm3": 6.2e+21, "distance_to_the_next_conduction_band_of_its_spin_eV": 0.0, "hole_mass_mₑ": 10, "hole_masses_by_direction_mₑ": {"along b": 8.0, "at 2° from c": 10, "at 2° from the normal to the bc plane": 13}, "hole_density_of_states_mass_mₑ": 9.4, "effective_density_of_valence_states_at_300_K_per_cm3": 7.3e+20, "distance_to_the_next_valence_band_of_its_spin_eV": 0.0}, "ground_state": {"method": "r²SCAN+U", "program": "dft", "energy_above_hull_meV_per_atom": 0, "magnetic_order": "antiferromagnetic"}, "notes_on_the_results": {"notes": ["Electrons: 230 mₑ along b, 520 at 7° from the normal to the bc plane and 710 at 7° from c, with a harmonic mean of 390. Their density-of-states mass, with all bands and valleys, is 39.5 mₑ. At the edge's own wavevector, the next band of its spin lies 0.01 eV higher. Among the states within 0.1 eV of the edge, that vertical distance falls to zero.", "The magnetic cell is twice as large as the crystal's primitive cell. That folds the bands, so the next band can be the same one, brought from another wavevector.", "The interpolation failed our checks on a uniform k-mesh of 72 points, so these masses are from one of 210, with any finer points near the band edges.", "The remaining notes are on the crystal's structure and ground state.", "The ground state's band edges weren't searched for again with spin–orbit coupling, so its gap with that may be too wide."], "on_the_method": {"known_error": "We have no test on magnets or on bands as narrow as its electrons' and holes', whose masses depend strongly on the functional and the U, and whose real carriers often hop as small polarons."}}, "run_times": {"this_property": ["r²SCAN+U single point with band energies, 21 runs (64 atoms, 60 k-points, spin-polarised): from 36 s (bands at 1 k-point) to 5.0 min (bands at 176 k-points) on 16 vCPUs (AMD EPYC), summing to 64 min.", "BoltzTraP2, band interpolation and Boltzmann transport (64 atoms, 32 bands, 303 irreducible k-points): 15 s on 4 vCPUs (Intel Xeon).", "BoltzTraP2, band interpolation and Boltzmann transport (64 atoms, 32 bands, 948 irreducible k-points): 60 s on 32 vCPUs (AMD EPYC).", "Together these used 18 vCPU-hours."]}}